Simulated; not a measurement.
{"formula": "MoO(AsO4)", "space_group": "P4/n", "property": "refractive index and optical absorption", "method": {"name": "r²SCAN+U+rVV10 by independent particles, moved to HSE06's gap, without excitons, local fields, phonons or spin–orbit coupling", "program": "dft", "known_error": "We have no test on magnets, and in our tests on 54 other crystals with direct gaps over 1.2 eV, it missed the refractive index measured below the gap by 3% on average."}, "notes": ["In a magnet one shift for all transitions is crude, and those within an ion's own shell, which colour many such crystals, are missing.", "The onsets share the error of HSE06's gap. In our one test on a magnet of a 4d or 5d metal HSE06's gap was about 2 eV wider than the measured one, and in 44 magnetic insulators of 3d metals it missed by 0.7 eV on average.", "The remaining notes are on the crystal's structure and ground state.", "r²SCAN+U+rVV10 can choose the wrong magnetic order, or give one to a crystal that really has none.", "A U can give moments to a compound with one d electron that really has none, as it does the metal SrVO₃, and VO₂, whose ions really pair."], "caution": "Some of these results are doubtful; see the notes after them.", "values": {"refractive_index_at_long_wavelengths": 2.15, "electronic_permittivity": 4.61, "refractive_index_at_589_nm": 2.24, "refractive_index_at_589_nm_by_polarisation": {"across c": 2.22, "along c": 2.28}, "birefringence_at_long_wavelengths": 0.076, "birefringence_at_589_nm": 0.062, "abbe_number": 15, "onset_of_direct_absorption_at_1_per_μm_eV": 2.88, "onset_above_band_gap_eV": 0.07, "onset_of_direct_absorption_at_10_per_μm_eV": 4.58, "direct_absorption_at_589_nm_per_μm": 0, "efficiency_of_an_ideal_solar_cell_0.5_μm_thick_by_direct_absorption_percent": 5.9}, "structure": {"origin_choice": 2, "cell": {"a": 6.323, "c": 4.154}, "sites": [["Mo", "2c", 0.25, 0.25, 0.3233], ["As", "2a", 0.25, 0.75, 0], ["O", "2c", 0.25, 0.25, 0.7298], ["O", "8g", 0.0466, 0.6666, 0.7711]], "relaxed_in": "r²SCAN+U+rVV10 (U = 2.7 eV on Mo)", "starting_structure": "a guess, made by putting other elements into another crystal's structure, and relaxing or resizing it with learned potentials"}, "ground_state": {"method": "r²SCAN+U+rVV10", "program": "dft", "energy_above_hull_meV_per_atom": 0, "magnetic_order": "antiferromagnetic"}, "notes_on_the_results": {"notes": ["Every transition is moved up by 0.28 eV, which makes the least direct gap 2.85 eV, as in HSE06. The band gap in HSE06 is 2.81 eV, and without phonons nothing is absorbed between the two.", "The transition across r²SCAN+U+rVV10's least direct gap is weak: its Kane energy 2|p|²/m is 0.05 eV, as a mean over polarisations (0.08 across c and 0.00 along c). The first transition at that point whose mean Kane energy is 1 eV or more lies 2.22 eV higher.", "The polarisations' onsets lie close together: their spread, from where one reaches 1 per μm to where all do, is 0.07 eV.", "Up to 10 eV, the mean ε₂, smoothed by 0.1 eV, has peaks of 0.74 at 3.1 eV, 0.63 at 3.4 eV and 6.8 at 5.4 eV.", "Sunlight (AM1.5G) offers 3.0 mA/cm² above the band gap of 2.81 eV, of which a film 500 nm thick on a mirror, with no reflection at its front, absorbs 2.6. With only the radiative loss of a perfect absorber with that gap, a film's efficiency would be 5.9%.", "The order of its spins splits polarisations that the given structure makes alike, so the spread of the onsets is unsure, and the birefringence may owe something to that order.", "HSE06 can hold up moments and open a false gap in a compound of a 4d or 5d metal that is really a metal, as many ruthenates and molybdates are.", "The remaining notes are on the crystal's structure and ground state.", "Learned potentials relaxed some other structures of this formula and put them higher, and DFT didn't calculate them, so one may still be lower.", "The gap in r²SCAN+U+rVV10 may be too narrow, but a U on Mo or W can also open a gap in a crystal that is really a metal."]}, "run_times": {"this_property": ["HSE06 single point with band energies, 2 runs (28 atoms, 3×3×3 k-mesh, bands at 11 k-points, spin-polarised): 75 to 98 s each on 16 vCPUs.", "PBEsol+U single point, 2 runs (28 atoms, 2×2×2 k-mesh, spin-polarised): 7 s each on 4 vCPUs (AMD EPYC).", "PBEsol+U search for the lowest filling of the orbitals (28 atoms, 2×2×2 k-mesh, spin-polarised, light settings): 17 s on 4 vCPUs (AMD EPYC).", "r²SCAN+U+rVV10 single point with independent-particle optics (28 atoms, 108 k-points, 214 bands, k·p interpolation between the k-points, spin-polarised): 4.2 min on 16 vCPUs (Intel Xeon).", "r²SCAN+U+rVV10 single point with independent-particle optics (28 atoms, 108 k-points, 1 k-point for the optics, 62 empty bands, spin-polarised): 45 s on 16 vCPUs (Intel Xeon).", "Together these used 2.1 vCPU-hours."]}}